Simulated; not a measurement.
{"formula": "LaRuGa4", "space_group": "Pmma", "property": "Mössbauer parameters", "of": {"nucleus": "99Ru"}, "method": {"name": "r²SCAN", "program": "dft", "known_error": "In our tests its isomer shifts missed 11 measured ones by 0.06 mm/s on average, of a range of 1.9."}, "notes": ["The parameters are for atoms at rest. Velocities are for the γ ray of 89.4 keV. The coupling is eQVzz, for the excited level's tabulated quadrupole moment Q of +231 mb (Stone, IAEA, INDC(NDS)-0833, 2021).", "The isomer shift is against Ru metal, from the density at the nucleus by a straight line that is fitted to the measured shifts of 11 sites. Four of those are complex ions, which we calculated in salts of our own choice. We haven't compared this nucleus's calculated couplings with measured ones.", "Where the asymmetry is near 1, the signs and Vzz's axis say little."], "caution": "Some of these results are doubtful; see the notes after them.", "structure": {"cell": {"a": 7.712, "b": 4.173, "c": 7.083}, "sites": [["La", "2e", 0.25, 0, 0.371], ["Ru", "2e", 0.25, 0, 0.8051], ["Ga", "2a", 0, 0, 0], ["Ga", "2f", 0.25, 0.5, 0.0406], ["Ga", "4j", 0.0688, 0.5, 0.6903]], "relaxed_in": "r²SCAN", "starting_structure": "a calculated one from the Alexandria database"}, "values": {"sites": {"Ru": {"isomer_shift_mm_per_s": -0.36, "quadrupole_coupling_mm_per_s": 0.07, "Vzz_1e21_V_per_m2": 0.92, "asymmetry": 0.86, "Vzz_axis": "along a"}}}, "ground_state": {"method": "r²SCAN", "program": "dft", "energy_above_hull_meV_per_atom": 48, "magnetic_order": "none"}, "notes_on_the_results": {"notes": ["At Ru, a coarser mesh of k-points changes the quadrupole coupling by 0.01 mm/s.", "By Löwdin's projections, Ru's d orbitals hold 7.52 electrons, and dxy + dx²−y² − (dxz + dyz)/2 − dz² is +0.07, with z along the axis of Vzz. These counts move charge from anions to cations, so they compare only between sites with like neighbours, and to about 0.03 electron. A positive imbalance makes Vzz more positive, but uneven p orbitals, which aren't counted, often outweigh it."]}, "run_times": {"this_property": ["r²SCAN single point with electric field gradients, 2 runs (12 atoms): 11 s (400 k-points) and 18 s (792 k-points) on 16 vCPUs (AMD EPYC).", "r²SCAN single point (12 atoms, 400 k-points): 18 s on 16 vCPUs (AMD EPYC).", "Together these used 13 vCPU-minutes."]}}